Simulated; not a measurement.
{"film": "amorphous In–Ga–Zn oxide (In:Ga:Zn = 2:3:1)", "defect": "one added H", "method": "Plane-wave PAW DFT in VASP 6.6.1, with the potentials In_d, Ga_d_GW, Zn, O and H, at 450 eV, in a periodic amorphous cell of about 72 metal atoms, made self-consistent at the one k-point (¼, ¼, ¼). Each run begins with a rough one in PBEsol, which in a charged cell gives a BRMIX warning, as it starts from neutral atoms. Every run is a single point at a structure that r²SCAN relaxed in our DFT code, in a cell that a learned potential had quenched. A defect's structure is a minimum from a search about one site. It needn't be the lowest there, nor its charge the stable one. The cell has one defect for about 100 O, and a uniform background cancels any charge. Its O are matched to the perfect film's by the least movement, which also names any vacant site, and a distance from the defect is from the nearest of that site and its H. r²SCAN and LAK are meta-GGAs, and HSE06 is a screened hybrid. A shift is a core electron's binding energy, as XPS sees it, less its element's mean in the perfect cell. An initial-state shift has no hole, and is that of the depth of r²SCAN's 1s level, for the metals too. A shift with the hole comes from the cost in total energy of taking an electron from one atom's O 1s, In 3d, Ga 2p or Zn 2p shell and out of the cell, while the valence electrons relax, without spin, and the atoms and the other core electrons are held. That cost less the 1s level's depth is set against its mean over eight O, or two atoms of that metal, drawn at random from the perfect cell, and the difference is added to the initial-state shift. A defect's cell is aligned with the perfect one on the levels of the half of the atoms that lie furthest from the defect. The atoms described are any hydroxyl's O, the nearest metal to any H on metal and, where electrons are trapped, the nearby metal or pair of metals whose spheres gain most s electrons in r²SCAN. Beside an H, those must also match the metals that hold the electrons in our DFT code. If that leaves no O or no metal, the most changed one is added, which is that within 4 Å whose 1s level the defect moves most, up or down. In, Ga and Zn count as bonded to O within 2.65, 2.35 and 2.5 Å, and to H within 2.45, 2.2 and 2.25, and H to O within 1.3.", "film's_making": "The film is modelled by 8 cubic, periodic and stoichiometric cells of 174 atoms, with no surface and no hydrogen of their own. A learned potential cooled each from a melt, at 10 K/ps from 1,900 to 700 K, at no pressure. r²SCAN relaxed the cells to zero pressure, though a cube keeps a shear stress of about 1 GPa, and aged them: it put a vacancy (neutral, and +2) or a proton at each O, or a hydride beside each metal atom, relaxed, undid that and relaxed again, and kept any form that was over 0.04 eV lower with no O–O or metal–metal bond. A wider search can still find lower ones. A sputtered or ALD film isn't made so, and its structure may differ.", "known_errors": "An initial-state shift can have the wrong sign beside a defect: in our first 450 or so defects, r²SCAN's hole added 0.4 to 1.0 eV at a hydroxyl, and took 0.3 to 1.0 eV from a metal with trapped electrons, 0.2 ± 0.1 from a hydride's metal and 0.1 ± 0.2 from an O beside a vacancy. Beside a charged defect that was alone, with no free carriers, the shifts would be roughly 0.2 eV higher for each positive charge and lower for each negative one, which can be 100% of them, and that isn't added. The few drawn atoms leave the zero of the shifts with a hole unsure by about 0.04 eV, or 8% of a shift of 0.5 eV. In five defects' cells, a cutoff of 600 eV or four k-points moved r²SCAN's shifts by at most 0.01 eV, or 2% of their mean size. Between gases, such shifts were within about 5% of those of PySCF with all electrons, though each metal had only two or three gases. No larger cell was tried, and no second code has repeated a film.", "lab_check": "Against hydroxyls' measured O 1s shifts in eight crystalline hydroxides and oxyhydroxides, r²SCAN's were 14% (0.16 eV) off on average, mostly too small, which passes our bar of 25%. LAK's and HSE06's were 12% off. In amorphous InGaZnO₄, ZnGa₂O₄ and ZnAl₂O₄, seven separations of O 1s from a metal's line, less the same in that metal's own oxide, were 92% (0.23 eV) off in r²SCAN, which misses that bar, though the sources themselves scatter by 0.1 to 0.3 eV. The shifts of metal–metal bonds in GaSe and InSe had the right sign and were 33% too small, but are too few for a test. No shift at a vacancy or a hydride was checked.", "series": "XPS shifts: added H atoms in amorphous In–Ga–Zn oxide (In:Ga:Zn = 2:3:1)", "cell": {"name": "cell 6, site 103", "atoms_with_no_defect": "In24 Ga36 Zn12 O102", "side_Å": 13.13, "film's_density_g/cm³": 5.81}, "charge": "+1", "hydrogen_is": "a hydroxyl", "atoms_within_4_Å_of_the_defect_or_described_below,_by_their_numbers_in_this_cell,_xyz_in_Å": "H 174: 0.00 0.00 0.00; O 139: -0.88 0.42 0.04; O 75: 1.80 -0.52 0.75; O 92: 1.06 0.80 -1.88; Ga 24: -1.53 -0.24 1.71; Ga 48: 2.45 0.04 -0.89; In 9: -0.12 2.44 -0.93; O 159: 0.03 -0.58 2.73; O 103: -1.80 -2.09 0.69; O 172: 1.28 2.57 0.63; In 13: 1.72 0.89 2.27; Ga 59: 0.09 -0.39 -2.96; In 8: 0.98 -2.28 1.88; In 1: -2.54 -1.60 -1.17; O 101: 0.65 -2.06 -2.40; O 80: -1.76 -0.46 -2.74; O 161: -1.74 1.46 2.49; O 98: -3.60 0.09 -0.37; O 122: -1.88 2.46 -2.00; O 77: 3.20 -1.52 -1.44; Ga 55: -3.30 1.70 -1.14; O 97: -1.03 3.71 0.91", "atoms": [{"line": "O 1s of atom 139", "is": "a hydroxyl's O", "neighbours_(and_how_many_O_each_metal_has)": "Ga at 1.91 Å (5 O), In at 2.37 Å (6 O); H at 0.974 Å", "from_the_defect_Å": 0.97, "in_the_perfect_film": "Ga at 1.85 Å (5 O), Ga at 2.08 Å (5 O), In at 2.22 Å (6 O)", "moved_from_there_Å": 0.67, "initial-state_shift_in_r²SCAN_eV": 0.52, "of_which_the_change_from_the_perfect_film_eV": 1.01, "shift_with_the_hole_eV": {"r²SCAN": 1.14, "LAK": 1.29, "HSE06": 1.14}}, {"line": "Ga 2p of atom 55", "is": "the most changed metal within 4 Å", "neighbours": "O at 1.81, 1.83, 1.87 and 1.88 Å; nearest metal In at 2.93 Å", "from_the_defect_Å": 3.88, "in_the_perfect_film": "O at 1.83, 1.86, 1.88, 2.05 and 2.08 Å; nearest metal In at 3.01 Å", "moved_from_there_Å": 0.27, "initial-state_shift_in_r²SCAN_eV": -0.01, "of_which_the_change_from_the_perfect_film_eV": 0.41, "shift_with_the_hole_eV": {"r²SCAN": -0.03, "LAK": -0.05, "HSE06": -0.05}}], "other_atoms_within_4_Å": {"columns": "the atom (and its neighbours), its distance from the defect in Å, its initial-state shift in r²SCAN, and the change in that from the perfect film, in eV", "rows": ["O 75 (In2Ga) 2.01 0.20 0.19", "O 92 (InGa2) 2.30 0.50 0.04", "Ga 24 (5 O) 2.31 0.27 0.15", "Ga 48 (4 O) 2.61 0.20 0.10", "In 9 (6 O) 2.62 0.58 0.28", "O 159 (In2GaZn) 2.79 0.00 -0.07", "O 103 (InGa2) 2.84 0.38 0.11", "O 172 (In2GaZn) 2.94 0.23 -0.05", "In 13 (6 O) 2.98 -0.09 0.14", "Ga 59 (4 O) 2.99 0.08 0.02", "In 8 (5 O) 3.11 0.45 0.06", "In 1 (5 O) 3.22 0.41 0.10", "O 101 (InGa2) 3.23 -0.01 0.04", "O 80 (InGa2) 3.29 0.58 0.04", "O 161 (InGa2) 3.38 -0.46 0.12", "O 98 (In2Ga) 3.62 0.15 0.54", "O 122 (In2Ga) 3.69 0.06 0.38", "O 77 (Ga3) 3.82 0.33 0.03", "O 97 (InGa3) 3.96 0.59 0.04"]}, "initial-state_shifts_in_r²SCAN_of_the_cell's_101_O_other_than_a_hydroxyl's": {"mean_change_from_the_perfect_film_of_the_12_within_4_Å_eV": 0.12, "greatest_eV": {"here": 1.07, "at_the_same_sites_in_the_perfect_film": 1.09}, "number_over_+0.8_eV": {"here": 2, "at_the_same_sites_in_the_perfect_film": 1}}, "rough_addition_to_the_shifts_beside_the_defect_if_it_were_alone,_with_no_background_or_free_carriers,_as_a_point_charge_in_the_film's_calculated_static_permittivity_eV": 0.2, "mean_seconds_for_one_hole_on_16_vCPUs,_with_the_last_two_starting_from_r²SCAN's_orbitals": {"the start in PBEsol": 270, "r²SCAN": 384, "LAK": 450, "HSE06": 2706}, "run_times": ["r²SCAN ground state, with core levels and field gradients, in VASP, 2 runs (174 to 175 atoms): 623 to 650 s each on 16 vCPUs (AMD EPYC, Intel Xeon).", "single points with a core hole in r²SCAN, then LAK, then HSE06, in VASP, 2 runs (175 atoms): 3,767 to 3,856 s each on 16 vCPUs (Intel Xeon).", "LAK ground state, with core levels and field gradients, in VASP (175 atoms): 880 s on 16 vCPUs (AMD EPYC).", "HSE06 ground state, with core levels and field gradients, in VASP (175 atoms): 3,378 s on 16 vCPUs (AMD EPYC)."]}